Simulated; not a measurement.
{"material": "amorphous La₀.₅Ta₀.₅O₁.₇₁N₀.₁₉ on InAs", "family": "amorphous insulators on silicon, germanium and other cubic channels", "design": {"channel": "InAs", "host": "La", "guest": "Ta", "share": 0.5, "nitrogen": 0.1}, "what": "one periodic stack of amorphous La₀.₅Ta₀.₅O₁.₇₁N₀.₁₉ and InAs(001), with two interfaces", "formula": "In48La24Ta24As40N10O93", "method": "A stack is periodic, with two abrupt interfaces on InAs(001), and has no native oxide, interlayer, hydrogen or fixed charge. Both of the channel's faces end in In. The insulator has just enough extra anions to take the electrons of the faces' cut bonds. The insulator was melted and quenched between the faces by the learned potential PET-MAD, with every mass set to 25 u, under restraints that keep the channel whole, its back bonds free of anions, the anions apart and the film unpolarised. Then r²SCAN relaxed it for up to about eight steps at one k-point, with the channel's inner planes held, and lined up the two sides by the potentials at their atoms. The insulator's edges are medians over 6 cells of the glass alone, which PET-MAD quenched and r²SCAN relaxed. They are from PBE0 with 1/ε∞ of exact exchange, in one snapshot of PET-MAD's zero-point and 300 K vibrations. The channel's edges are HSE06's at r²SCAN's lattice, with the valence edge raised as spin–orbit coupling raises r²SCAN's. The code is our DFT code, but for the channel's lattice and spin–orbit shift and the glass's ε∞, which are VASP's.", "check_against_measurements": {"summary": "This method failed its check, against internal photoemission from one group on 12 channels and photoemission from seven groups on silicon. Between channels, a change in the insulator's conduction edge over the channel's valence edge was 0.68 eV off (root mean square), where 0.5 was allowed and predicting no change gives 0.70. A change of insulator was 0.69 eV off for electrons, against 0.64, and 0.87 for holes, against 0.92. Without silica, both were about twice as far off as predicting no change. Against internal photoemission, the conduction edges of insulators other than silica lay 0.5 eV too low on silicon, on average, and 0.5 eV too high on germanium. Barriers for holes were 0.7 eV too high on average, and Al₂O₃'s and HfO₂'s on silicon 0.9 to 2.3 eV too high. Nine of the alloy channels weren't compared, SiGe among them. The channel's gap, which the barrier for electrons subtracts, is unchecked, as are the density, the permittivity and the bonds.", "properties": {}}, "caveats": ["The potential feels no long-range field, and it sets where the ions near the interface end up, and so the interface's dipole. Melting eight pairs again in r²SCAN moved their mean barriers by up to 0.7 eV, and the standard errors leave that out.", "A stack has a gap if r²SCAN gives it over 0.3 eV at its one k-point. The others are averaged in, and the mean is unsound if they are the majority.", "By our own rule, a cell is partly crystallised if its cations' strongest Bragg peak is over half a perfect crystal's. Glassy ones have 0.15 to 0.4 of it, and some lie between.", "The hybrid's gaps of these glasses can miss those of real films by about 2 eV either way. Silica's is 9.9 eV against a measured 8.9 (Afanas'ev and Stesmans, 2000)."], "this_stack": {"electron_barrier_ev": 3.175, "hole_barrier_ev": 1.519, "r2scan_gap_at_one_k_point_ev": 1.245}, "mean_of_all_stacks": {"electron_barrier_ev": 3.13, "hole_barrier_ev": 1.565, "percent_with_a_gap": 100.0}, "partly_crystallised": false, "strongest_bragg_peak_of_the_cations": 0.222, "mean_atom_of_the_channel_faces": {"bonds_to_insulator_anions": 2.312, "bonds_to_insulator_cations": 0.0, "bonds_along_the_face": 0.125, "share_with_under_four_bonds": 0.0}, "largest_force_left_ev_angstrom": 0.065, "quench_ps": 13.8, "structure_from_learned_potential": {"lattice_angstrom": [[12.219, 0.0, 0.0], [0.0, 12.219, 0.0], [0.0, 0.0, 33.922]], "sites_fractional": [["In", 0.0324, 0.0277, 0.4554], ["In", 0.2156, 0.2406, 0.4545], ["In", 0.0268, 0.518, 0.4432], ["In", 0.2396, 0.7408, 0.4448], ["In", 0.5381, 0.0199, 0.4427], ["In", 0.7537, 0.2346, 0.4517], ["In", 0.507, 0.5139, 0.4401], ["In", 0.7356, 0.6658, 0.4692], ["As", 0.132, 0.3737, 0.4022], ["As", 0.3695, 0.1273, 0.411], ["As", 0.1237, 0.8841, 0.4063], ["As", 0.3799, 0.6387, 0.3994], ["As", 0.6324, 0.3675, 0.4066], ["As", 0.8841, 0.1214, 0.4054], ["As", 0.6497, 0.8652, 0.408], ["As", 0.8686, 0.6247, 0.4085], ["In", 0.9981, 0.2488, 0.3592], ["In", 0.2541, 0.0027, 0.3603], ["In", 0.9968, 0.7546, 0.3613], ["In", 0.2575, 0.5047, 0.3584], ["In", 0.4977, 0.2496, 0.3613], ["In", 0.753, 0.9989, 0.3604], ["In", 0.5143, 0.7659, 0.3593], ["In", 0.7506, 0.498, 0.3602], ["As", 0.125, 0.125, 0.3152], ["As", 0.375, 0.375, 0.3152], ["As", 0.125, 0.625, 0.3152], ["As", 0.375, 0.875, 0.3152], ["As", 0.625, 0.125, 0.3152], ["As", 0.875, 0.375, 0.3152], ["As", 0.625, 0.625, 0.3152], ["As", 0.875, 0.875, 0.3152], ["In", 0.0, 0.0, 0.2701], ["In", 0.25, 0.25, 0.2701], ["In", 0.0, 0.5, 0.2701], ["In", 0.25, 0.75, 0.2701], ["In", 0.5, 0.0, 0.2701], ["In", 0.75, 0.25, 0.2701], ["In", 0.5, 0.5, 0.2701], ["In", 0.75, 0.75, 0.2701], ["As", 0.125, 0.375, 0.2251], ["As", 0.375, 0.125, 0.2251], ["As", 0.125, 0.875, 0.2251], ["As", 0.375, 0.625, 0.2251], ["As", 0.625, 0.375, 0.2251], ["As", 0.875, 0.125, 0.2251], ["As", 0.625, 0.875, 0.2251], ["As", 0.875, 0.625, 0.2251], ["In", 0.0, 0.25, 0.1801], ["In", 0.25, 0.0, 0.1801], ["In", 0.0, 0.75, 0.1801], ["In", 0.25, 0.5, 0.1801], ["In", 0.5, 0.25, 0.1801], ["In", 0.75, 0.0, 0.1801], ["In", 0.5, 0.75, 0.1801], ["In", 0.75, 0.5, 0.1801], ["As", 0.125, 0.125, 0.1351], ["As", 0.375, 0.375, 0.1351], ["As", 0.125, 0.625, 0.1351], ["As", 0.375, 0.875, 0.1351], ["As", 0.625, 0.125, 0.1351], ["As", 0.875, 0.375, 0.1351], ["As", 0.625, 0.625, 0.1351], ["As", 0.875, 0.875, 0.1351], ["In", 0.0024, 0.9973, 0.0899], ["In", 0.2523, 0.2495, 0.0905], ["In", 0.0005, 0.5011, 0.0904], ["In", 0.2474, 0.7524, 0.0893], ["In", 0.4993, 0.0003, 0.0906], ["In", 0.7353, 0.2623, 0.0909], ["In", 0.5077, 0.4938, 0.0906], ["In", 0.7486, 0.7496, 0.0902], ["As", 0.1305, 0.3798, 0.0459], ["As", 0.3896, 0.1371, 0.0432], ["As", 0.1225, 0.8733, 0.041], ["As", 0.3713, 0.6128, 0.0468], ["As", 0.6447, 0.399, 0.0404], ["As", 0.8595, 0.1261, 0.0491], ["As", 0.6109, 0.8637, 0.0464], ["As", 0.8825, 0.6298, 0.0446], ["In", 0.9908, 0.2529, 0.011], ["In", 0.2341, 0.0318, 0.0071], ["In", 0.9881, 0.7536, 0.9913], ["In", 0.2695, 0.484, 0.9966], ["In", 0.5005, 0.2901, 0.0006], ["In", 0.7561, 0.9807, 0.008], ["In", 0.4955, 0.7203, 0.999], ["In", 0.8082, 0.5247, 0.9824], ["Ta", 0.1158, 0.1563, 0.9338], ["La", 0.26, 0.7298, 0.8215], ["O", 0.7428, 0.6131, 0.6898], ["O", 0.8136, 0.1318, 0.5616], ["N", 0.994, 0.4546, 0.8859], ["N", 0.5945, 0.7244, 0.9488], ["N", 0.3853, 0.9682, 0.5561], ["Ta", 0.4766, 0.7259, 0.9044], ["O", 0.5837, 0.6, 0.4843], ["O", 0.9928, 0.9762, 0.6469], ["O", 0.1955, 0.5768, 0.6032], ["O", 0.4628, 0.7317, 0.8038], ["Ta", 0.3023, 0.4684, 0.6155], ["O", 0.9953, 0.2674, 0.9473], ["O", 0.6069, 0.2483, 0.7997], ["La", 0.718, 0.0824, 0.7956], ["La", 0.9536, 0.9174, 0.857], ["N", 0.3545, 0.9355, 0.8128], ["O", 0.8747, 0.5375, 0.8166], ["Ta", 0.1861, 0.0003, 0.8073], ["Ta", 0.3798, 0.3693, 0.5191], ["La", 0.2239, 0.0889, 0.5512], ["O", 0.3247, 0.3565, 0.8268], ["O", 0.4414, 0.5947, 0.715], ["O", 0.3216, 0.5556, 0.7854], ["La", 0.7344, 0.9624, 0.5155], ["La", 0.8203, 0.0066, 0.6215], ["O", 0.4883, 0.1698, 0.591], ["O", 0.8028, 0.5407, 0.5071], ["O", 0.7506, 0.3679, 0.863], ["O", 0.2482, 0.1084, 0.8395], ["La", 0.4834, 0.5331, 0.8308], ["La", 0.8139, 0.4804, 0.6315], ["La", 0.1241, 0.5911, 0.5365], ["N", 0.1931, 0.6682, 0.7241], ["O", 0.0202, 0.4575, 0.5009], ["O", 0.9175, 0.6506, 0.6406], ["O", 0.9678, 0.4671, 0.9724], ["Ta", 0.1152, 0.8181, 0.7215], ["O", 0.5306, 0.0427, 0.7715], ["La", 0.6571, 0.2512, 0.5687], ["O", 0.9832, 0.3006, 0.5624], ["O", 0.6402, 0.9941, 0.578], ["N", 0.1463, 0.9047, 0.5837], ["O", 0.7667, 0.3977, 0.5699], ["La", 0.0649, 0.2638, 0.6312], ["Ta", 0.2312, 0.0997, 0.7005], ["O", 0.8077, 0.0544, 0.8567], ["O", 0.3665, 0.3623, 0.9729], ["O", 0.1185, 0.746, 0.9499], ["O", 0.8337, 0.6702, 0.9497], ["O", 0.1449, 0.6492, 0.8734], ["O", 0.3718, 0.6924, 0.9515], ["Ta", 0.2993, 0.5561, 0.7276], ["La", 0.743, 0.3846, 0.7929], ["O", 0.2353, 0.4101, 0.742], ["O", 0.1146, 0.5329, 0.8107], ["Ta", 0.939, 0.1798, 0.5308], ["Ta", 0.1322, 0.9342, 0.6382], ["O", 0.103, 0.3008, 0.7969], ["O", 0.141, 0.623, 0.4688], ["O", 0.6787, 0.0929, 0.6733], ["La", 0.38, 0.3014, 0.9065], ["O", 0.7548, 0.7772, 0.5137], ["O", 0.4635, 0.9635, 0.6417], ["O", 0.7136, 0.4349, 0.9446], ["N", 0.8469, 0.2848, 0.501], ["O", 0.212, 0.9398, 0.6955], ["O", 0.9951, 0.4251, 0.6512], ["O", 0.1333, 0.9617, 0.5053], ["O", 0.0281, 0.0841, 0.8988], ["O", 0.4659, 0.1256, 0.8719], ["O", 0.5343, 0.9089, 0.4928], ["O", 0.6193, 0.9086, 0.8254], ["Ta", 0.4915, 0.8846, 0.7944], ["La", 0.8899, 0.2271, 0.8703], ["La", 0.6406, 0.0237, 0.8928], ["O", 0.0932, 0.122, 0.9892], ["Ta", 0.8338, 0.7331, 0.6791], ["O", 0.3086, 0.7879, 0.8903], ["O", 0.0245, 0.9547, 0.7354], ["O", 0.7319, 0.2012, 0.9098], ["O", 0.6839, 0.95, 0.9533], ["La", 0.0901, 0.5919, 0.6616], ["O", 0.8277, 0.046, 0.7415], ["O", 0.7871, 0.8251, 0.638], ["O", 0.0211, 0.7595, 0.536], ["O", 0.2052, 0.086, 0.7569], ["O", 0.2993, 0.4707, 0.5471], ["O", 0.7497, 0.8251, 0.7191], ["O", 0.3026, 0.2368, 0.5113], ["Ta", 0.0332, 0.912, 0.5448], ["Ta", 0.7393, 0.794, 0.9429], ["O", 0.4952, 0.7453, 0.5574], ["O", 0.1515, 0.9, 0.8494], ["O", 0.1202, 0.2061, 0.6982], ["O", 0.8881, 0.1852, 0.6563], ["O", 0.2053, 0.0797, 0.6404], ["O", 0.6966, 0.3129, 0.6406], ["O", 0.7643, 0.8338, 0.8911], ["La", 0.9995, 0.1655, 0.7581], ["O", 0.0354, 0.048, 0.8104], ["La", 0.5725, 0.5692, 0.5573], ["O", 0.0412, 0.0908, 0.5667], ["O", 0.3804, 0.606, 0.8796], ["O", 0.9483, 0.5335, 0.5699], ["Ta", 0.9967, 0.57, 0.8472], ["O", 0.9213, 0.0224, 0.5033], ["O", 0.5435, 0.2603, 0.9413], ["O", 0.7112, 0.6064, 0.5961], ["O", 0.5113, 0.8471, 0.7388], ["O", 0.5251, 0.3683, 0.5352], ["O", 0.2746, 0.4966, 0.6707], ["N", 0.9609, 0.761, 0.7156], ["O", 0.3753, 0.1379, 0.7042], ["O", 0.3145, 0.7767, 0.4982], ["O", 0.1753, 0.2911, 0.9146], ["La", 0.8473, 0.7134, 0.5712], ["O", 0.8585, 0.2303, 0.8028], ["Ta", 0.064, 0.4199, 0.933], ["Ta", 0.2051, 0.4094, 0.7964], ["O", 0.6456, 0.5706, 0.7896], ["Ta", 0.8848, 0.4312, 0.5309], ["O", 0.1743, 0.849, 0.7733], ["O", 0.2438, 0.329, 0.609], ["O", 0.5294, 0.3924, 0.8798], ["O", 0.5858, 0.6657, 0.8703], ["O", 0.7752, 0.298, 0.7258], ["Ta", 0.7568, 0.2237, 0.679], ["La", 0.4292, 0.175, 0.8073], ["O", 0.0831, 0.1732, 0.4878], ["La", 0.5239, 0.0083, 0.7031], ["Ta", 0.494, 0.0198, 0.5929], ["O", 0.2507, 0.0763, 0.9413], ["O", 0.4487, 0.4914, 0.6059], ["Ta", 0.4289, 0.8437, 0.5249], ["O", 0.1244, 0.7892, 0.6609], ["O", 0.6527, 0.1113, 0.477], ["O", 0.4979, 0.8786, 0.897], ["Ta", 0.8778, 0.8952, 0.7455], ["N", 0.1906, 0.5189, 0.9417], ["O", 0.8841, 0.9071, 0.5679], ["O", 0.3816, 0.4208, 0.4689], ["La", 0.3318, 0.9766, 0.886], ["Ta", 0.6577, 0.3388, 0.9079], ["N", 0.8532, 0.8628, 0.7978], ["La", 0.7498, 0.7109, 0.8328], ["O", 0.936, 0.709, 0.8585], ["Ta", 0.2234, 0.6699, 0.9209], ["La", 0.5974, 0.6744, 0.7347], ["O", 0.856, 0.8608, 0.9796]]}, "structure_after_r2scan": {"lattice_angstrom": [[12.219, 0.0, 0.0], [0.0, 12.219, 0.0], [0.0, 0.0, 33.922]], "sites_fractional": [["In", 0.031, 0.0334, 0.4564], ["In", 0.2057, 0.241, 0.456], ["In", 0.0198, 0.5185, 0.4415], ["In", 0.235, 0.7407, 0.4459], ["In", 0.5329, 0.0186, 0.4439], ["In", 0.7481, 0.2351, 0.4516], ["In", 0.499, 0.514, 0.4403], ["In", 0.7233, 0.6749, 0.4681], ["As", 0.1286, 0.3731, 0.4018], ["As", 0.3647, 0.1274, 0.4122], ["As", 0.1203, 0.8852, 0.4072], ["As", 0.3749, 0.6402, 0.3992], ["As", 0.6275, 0.3695, 0.4068], ["As", 0.8805, 0.1206, 0.4056], ["As", 0.6459, 0.8656, 0.4079], ["As", 0.8629, 0.6289, 0.4081], ["In", 0.9959, 0.2471, 0.3597], ["In", 0.2528, 0.0009, 0.3612], ["In", 0.9959, 0.7538, 0.362], ["In", 0.2554, 0.5028, 0.359], ["In", 0.4946, 0.2479, 0.3623], ["In", 0.7519, 0.9979, 0.3606], ["In", 0.5124, 0.7643, 0.3596], ["In", 0.7497, 0.4976, 0.3607], ["As", 0.125, 0.125, 0.3152], ["As", 0.375, 0.375, 0.3152], ["As", 0.125, 0.625, 0.3152], ["As", 0.375, 0.875, 0.3152], ["As", 0.625, 0.125, 0.3152], ["As", 0.875, 0.375, 0.3152], ["As", 0.625, 0.625, 0.3152], ["As", 0.875, 0.875, 0.3152], ["In", 0.0, 0.0, 0.2701], ["In", 0.25, 0.25, 0.2701], ["In", 0.0, 0.5, 0.2701], ["In", 0.25, 0.75, 0.2701], ["In", 0.5, 0.0, 0.2701], ["In", 0.75, 0.25, 0.2701], ["In", 0.5, 0.5, 0.2701], ["In", 0.75, 0.75, 0.2701], ["As", 0.125, 0.375, 0.2251], ["As", 0.375, 0.125, 0.2251], ["As", 0.125, 0.875, 0.2251], ["As", 0.375, 0.625, 0.2251], ["As", 0.625, 0.375, 0.2251], ["As", 0.875, 0.125, 0.2251], ["As", 0.625, 0.875, 0.2251], ["As", 0.875, 0.625, 0.2251], ["In", 0.0, 0.25, 0.1801], ["In", 0.25, 0.0, 0.1801], ["In", 0.0, 0.75, 0.1801], ["In", 0.25, 0.5, 0.1801], ["In", 0.5, 0.25, 0.1801], ["In", 0.75, 0.0, 0.1801], ["In", 0.5, 0.75, 0.1801], ["In", 0.75, 0.5, 0.1801], ["As", 0.125, 0.125, 0.1351], ["As", 0.375, 0.375, 0.1351], ["As", 0.125, 0.625, 0.1351], ["As", 0.375, 0.875, 0.1351], ["As", 0.625, 0.125, 0.1351], ["As", 0.875, 0.375, 0.1351], ["As", 0.625, 0.625, 0.1351], ["As", 0.875, 0.875, 0.1351], ["In", 0.0023, 0.998, 0.0884], ["In", 0.2555, 0.2461, 0.0902], ["In", 0.004, 0.4977, 0.0901], ["In", 0.2466, 0.7528, 0.0887], ["In", 0.5007, 0.9988, 0.0904], ["In", 0.7377, 0.26, 0.0901], ["In", 0.5079, 0.493, 0.0902], ["In", 0.7514, 0.7464, 0.0894], ["As", 0.1323, 0.3735, 0.0463], ["As", 0.392, 0.1343, 0.0429], ["As", 0.1208, 0.87, 0.0396], ["As", 0.3697, 0.6107, 0.0472], ["As", 0.6479, 0.4006, 0.0406], ["As", 0.8615, 0.1273, 0.0465], ["As", 0.6117, 0.8612, 0.0464], ["As", 0.8865, 0.6253, 0.0443], ["In", 0.9854, 0.2621, 0.007], ["In", 0.2342, 0.03, 0.0073], ["In", 0.9894, 0.7442, 0.9883], ["In", 0.2697, 0.4784, 0.9971], ["In", 0.5044, 0.2887, 0.0009], ["In", 0.7593, 0.9755, 0.0075], ["In", 0.4978, 0.7143, 0.9993], ["In", 0.8142, 0.5163, 0.982], ["Ta", 0.1163, 0.1456, 0.9342], ["La", 0.2616, 0.7257, 0.8187], ["O", 0.7433, 0.6062, 0.688], ["O", 0.8125, 0.1337, 0.5613], ["N", 0.9982, 0.448, 0.8868], ["N", 0.5994, 0.7119, 0.9499], ["N", 0.3859, 0.9586, 0.5575], ["Ta", 0.4775, 0.7165, 0.9053], ["O", 0.572, 0.6068, 0.4832], ["O", 0.9981, 0.9892, 0.6481], ["O", 0.1856, 0.5723, 0.6017], ["O", 0.4629, 0.7272, 0.8049], ["Ta", 0.2945, 0.4644, 0.6129], ["O", 0.992, 0.2535, 0.9432], ["O", 0.607, 0.2395, 0.8028], ["La", 0.7183, 0.0749, 0.7959], ["La", 0.9542, 0.9069, 0.8569], ["N", 0.3545, 0.9319, 0.8119], ["O", 0.8765, 0.5291, 0.8184], ["Ta", 0.1854, 0.993, 0.8072], ["Ta", 0.3708, 0.3668, 0.5177], ["La", 0.2363, 0.0929, 0.5607], ["O", 0.3282, 0.3492, 0.8253], ["O", 0.4427, 0.5864, 0.7141], ["O", 0.3214, 0.5487, 0.7843], ["La", 0.7365, 0.9666, 0.5157], ["La", 0.8238, 0.0105, 0.6218], ["O", 0.4803, 0.1583, 0.5901], ["O", 0.7865, 0.5417, 0.5026], ["O", 0.7564, 0.3585, 0.8641], ["O", 0.2464, 0.1, 0.8404], ["La", 0.4812, 0.5256, 0.8311], ["La", 0.8128, 0.48, 0.6284], ["La", 0.1132, 0.5891, 0.5355], ["N", 0.1941, 0.6648, 0.7232], ["O", 0.0053, 0.4599, 0.4985], ["O", 0.9171, 0.6485, 0.6387], ["O", 0.9689, 0.4383, 0.9755], ["Ta", 0.1148, 0.8122, 0.7207], ["O", 0.5317, 0.0364, 0.771], ["La", 0.652, 0.2485, 0.567], ["O", 0.9655, 0.3126, 0.563], ["O", 0.6441, 0.992, 0.5779], ["N", 0.1461, 0.9138, 0.5838], ["O", 0.7442, 0.4081, 0.5664], ["La", 0.0594, 0.26, 0.6314], ["Ta", 0.2342, 0.0965, 0.7009], ["O", 0.8085, 0.0441, 0.8575], ["O", 0.3693, 0.3588, 0.9738], ["O", 0.1239, 0.7371, 0.9488], ["O", 0.8449, 0.6643, 0.9512], ["O", 0.1499, 0.6388, 0.872], ["O", 0.374, 0.6851, 0.9525], ["Ta", 0.2998, 0.55, 0.7258], ["La", 0.7427, 0.375, 0.7937], ["O", 0.2388, 0.4039, 0.74], ["O", 0.113, 0.5231, 0.809], ["Ta", 0.9393, 0.1885, 0.5312], ["Ta", 0.1332, 0.9354, 0.6388], ["O", 0.1078, 0.2928, 0.7936], ["O", 0.1361, 0.62, 0.4672], ["O", 0.6744, 0.0926, 0.6705], ["La", 0.3845, 0.2929, 0.9071], ["O", 0.7546, 0.7821, 0.5129], ["O", 0.4662, 0.9522, 0.6422], ["O", 0.7162, 0.4279, 0.9453], ["N", 0.835, 0.2875, 0.5013], ["O", 0.2113, 0.9375, 0.6958], ["O", 0.9923, 0.4231, 0.6502], ["O", 0.1363, 0.9775, 0.5054], ["O", 0.0318, 0.0667, 0.9001], ["O", 0.4623, 0.119, 0.8739], ["O", 0.5308, 0.9056, 0.4918], ["O", 0.6128, 0.9132, 0.8284], ["Ta", 0.4925, 0.8805, 0.7949], ["La", 0.8911, 0.2129, 0.871], ["La", 0.6392, 0.0152, 0.8931], ["O", 0.0951, 0.1248, 0.9902], ["Ta", 0.8339, 0.7279, 0.6781], ["O", 0.3141, 0.7761, 0.8891], ["O", 0.021, 0.9436, 0.7363], ["O", 0.7324, 0.1922, 0.9107], ["O", 0.6851, 0.938, 0.9536], ["La", 0.0874, 0.5889, 0.6618], ["O", 0.8251, 0.0346, 0.7417], ["O", 0.7941, 0.8278, 0.6381], ["O", 0.0255, 0.768, 0.5341], ["O", 0.2043, 0.0791, 0.7567], ["O", 0.2874, 0.468, 0.5449], ["O", 0.7483, 0.8155, 0.7186], ["O", 0.2937, 0.2333, 0.5114], ["Ta", 0.0362, 0.9191, 0.5436], ["Ta", 0.742, 0.7854, 0.9434], ["O", 0.4981, 0.7398, 0.5562], ["O", 0.1536, 0.8901, 0.849], ["O", 0.12, 0.1995, 0.6973], ["O", 0.8814, 0.1905, 0.6571], ["O", 0.2153, 0.0762, 0.6395], ["O", 0.69, 0.3149, 0.6381], ["O", 0.7665, 0.8206, 0.8916], ["La", 0.0002, 0.1554, 0.7572], ["O", 0.0347, 0.0405, 0.8108], ["La", 0.5759, 0.5626, 0.5565], ["O", 0.045, 0.11, 0.5674], ["O", 0.3811, 0.5914, 0.8832], ["O", 0.9337, 0.5392, 0.5667], ["Ta", 0.0021, 0.562, 0.8475], ["O", 0.9235, 0.0239, 0.5046], ["O", 0.5461, 0.2544, 0.9425], ["O", 0.7088, 0.6145, 0.5959], ["O", 0.5168, 0.8397, 0.7395], ["O", 0.5156, 0.3624, 0.5337], ["O", 0.2717, 0.4938, 0.6686], ["N", 0.9605, 0.752, 0.7145], ["O", 0.3786, 0.1323, 0.7055], ["O", 0.3098, 0.7716, 0.4992], ["O", 0.1767, 0.2825, 0.9155], ["La", 0.8459, 0.7218, 0.572], ["O", 0.86, 0.2216, 0.8022], ["Ta", 0.0689, 0.4074, 0.9324], ["Ta", 0.2086, 0.4026, 0.7945], ["O", 0.6451, 0.5611, 0.7903], ["Ta", 0.8681, 0.4355, 0.5278], ["O", 0.1753, 0.8448, 0.7728], ["O", 0.2382, 0.3227, 0.6066], ["O", 0.5335, 0.3829, 0.8796], ["O", 0.5851, 0.6572, 0.8707], ["O", 0.7564, 0.2952, 0.7258], ["Ta", 0.7463, 0.2266, 0.6776], ["La", 0.4286, 0.1657, 0.8079], ["O", 0.0619, 0.189, 0.4855], ["La", 0.5261, 0.0011, 0.703], ["Ta", 0.4972, 0.0093, 0.5935], ["O", 0.2528, 0.0673, 0.9426], ["O", 0.4397, 0.4901, 0.6029], ["Ta", 0.428, 0.8369, 0.5245], ["O", 0.1208, 0.7894, 0.6605], ["O", 0.6468, 0.1121, 0.4769], ["O", 0.4978, 0.8702, 0.9002], ["Ta", 0.8744, 0.8841, 0.7461], ["N", 0.1902, 0.5104, 0.9424], ["O", 0.8888, 0.9134, 0.5678], ["O", 0.3745, 0.4166, 0.4672], ["La", 0.3303, 0.9681, 0.886], ["Ta", 0.6617, 0.3315, 0.9083], ["N", 0.8484, 0.8491, 0.7982], ["La", 0.7549, 0.6931, 0.8336], ["O", 0.9416, 0.7005, 0.8591], ["Ta", 0.228, 0.6596, 0.9194], ["La", 0.5985, 0.6648, 0.7338], ["O", 0.8581, 0.8548, 0.9804]]}, "definitions": "The barrier for holes is the channel's valence edge less the insulator's, and that for electrons is the insulator's conduction edge less the channel's. By our own rule, the glass's valence edge passes over one filled level for every 20 anions, which in oxides usually puts it 0.2 to 0.7 eV under the highest, and with nitrogen can put it further. Its conduction edge passes over up to as many empty levels that are spread over fewer than ten atoms.", "run_times": ["r²SCAN and HSE06 on the channel's crystal in our DFT code (8 atoms): 52 s on 16 vCPUs (AMD EPYC).", "melt, quench and vibrations of the glass with PET-MAD, 6 runs (93 atoms): 976 to 1,586 s each on 4 vCPUs (Intel Xeon).", "r²SCAN relaxation of the glass in our DFT code, 6 runs (93 atoms): 315 to 918 s each on 16 vCPUs (Intel Xeon).", "levels of the glass in our DFT code, once with HSE06 and twice with dielectric-dependent PBE0, 6 runs (93 atoms): 209 to 682 s each on 16 vCPUs (AMD EPYC, Intel Xeon).", "melt and quench of the insulator on the channel with PET-MAD, 10 runs (239 atoms): 629 to 1,453 s each on 16 vCPUs (AMD EPYC, Intel Xeon).", "r²SCAN relaxation of the stack in our DFT code, 10 runs (239 atoms): 342 to 2,094 s each on 16 vCPUs (AMD EPYC, Intel Xeon)."]}